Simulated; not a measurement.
{"formula": "V3CP", "space_group": "Cmcm", "property": "phonon spectrum", "method": {"name": "harmonic phonons by finite displacements in r²SCAN", "program": "The DFT code for the forces and phonopy 4.13 for the interpolation, with our own scripts for the force constants and sums", "known_error": "In our tests on crystals that r²SCAN makes metals without moments, the entropy at 298 K was typically 2% from the measured one and at worst 13% too low (13 crystals), the highest optical frequency at Γ, without any longitudinal shift, typically 4% and at worst 14% (14), and the zone's boundary wasn't tested."}, "notes": ["The force constants are from frozen waves at 14 distinct wavevectors, on a superlattice that is at least 12 Å across.", "The electrons are smeared by 0.15 eV, which weakens any anomaly that comes from the Fermi surface.", "The sums over the modes are given whether or not the crystal survives to each temperature, and leave out anharmonicity, thermal expansion and the electrons' part.", "The k-points can move a metal's low modes far: in our tests a denser mesh raised one by half in one metal, and made a large imaginary one real in another.", "An instability that the Fermi surface causes between the calculated wavevectors could be missed, as could a weak one to a uniform strain.", "The Debye temperature is that of a Debye spectrum with the same mean frequency, and can lie far from the usual one, which rests on the sound waves.", "The dispersion's lines are in the reciprocal axes of the conventional cell, and run from Γ up to the wave that doubles the primitive cell. A point with * is interpolated, which is least sure for the lowest branches, and can make a real mode imaginary.", "Wavevectors q are in the reciprocal axes of the conventional cell. After ≡ comes the shortest equivalent one."], "structure": {"cell": {"a": 3.108, "b": 9.623, "c": 7.479}, "sites": [["V", "4c", 0, 0.0641, 0.25], ["V", "8f", 0, 0.3648, 0.0551], ["C", "4a", 0, 0, 0], ["P", "4c", 0, 0.746, 0.25]], "relaxed_in": "r²SCAN", "starting_structure": "a calculated one from the Materials Project"}, "values": {"has_imaginary_modes": false, "highest_frequency_cm-1": 752, "optical_frequencies_at_gamma_cm-1": [170, 181, 182, 206, 209, 216, 225, 236, 239, 239, 246, 253, 254, 316, 346, 368, 376, 379, 394, 403, 407, 576, 590, 618, 637, 734, 749], "frequencies_at_zone_boundary_cm-1": {"q = (1, 0, 1/2) ≡ (0, 1, 1/2)": [73, 73, 162, 162, 182, 182, 192, 192, 231, 231, 241, 241, 246, 246, 261, 261, 311, 311, 366, 366, 396, 396, 411, 411, 580, 580, 612, 612, 738, 738], "q = (1, 0, 0) ≡ (0, 1, 0)": [93, 132, 137, 152, 162, 167, 198, 217, 219, 223, 229, 233, 237, 256, 259, 261, 297, 356, 357, 370, 391, 396, 406, 417, 576, 585, 608, 610, 730, 745], "q = (0, 0, 1/2)": [99, 99, 116, 116, 168, 168, 187, 187, 227, 227, 238, 238, 254, 254, 263, 263, 330, 330, 374, 374, 384, 384, 401, 401, 585, 585, 630, 630, 740, 740], "q = (1/2, 1/2, 0)": [126, 184, 186, 200, 205, 207, 212, 216, 216, 229, 245, 246, 255, 266, 277, 291, 313, 336, 341, 368, 375, 386, 462, 465, 586, 587, 606, 608, 713, 752], "q = (1/2, 1/2, 1/2)": [158, 158, 181, 181, 202, 202, 225, 225, 233, 233, 245, 245, 254, 254, 299, 299, 323, 323, 349, 349, 376, 376, 465, 465, 587, 587, 602, 602, 729, 729]}, "dispersion_cm-1": {"(ζ, 0, 0)": {"ζ = 0": [0, 0, 0, 170, 181, 182, 206, 209, 216, 225, 236, 239, 239, 246, 253, 253, 316, 346, 368, 376, 379, 394, 403, 407, 576, 590, 618, 637, 734, 749], "ζ = 1/2": [132, 179, 184, 198, 206, 209, 209, 217, 220, 232, 241, 242, 258, 272, 277, 292, 313, 334, 347, 366, 377, 384, 462, 465, 586, 590, 603, 604, 713, 751], "ζ = 1": [93, 132, 137, 152, 162, 167, 198, 217, 219, 223, 229, 233, 237, 256, 259, 261, 297, 356, 357, 370, 391, 396, 406, 417, 576, 585, 608, 610, 730, 745]}, "(0, ζ, 0)": {"ζ = 0": [0, 0, 0, 170, 181, 182, 206, 209, 216, 225, 236, 239, 239, 246, 253, 253, 316, 346, 368, 376, 379, 394, 403, 407, 576, 590, 618, 637, 734, 749], "ζ = 1/2": [76, 90, 107, 147, 179, 180, 197, 205, 211, 215, 237, 238, 242, 248, 253, 267, 313, 346, 371, 375, 390, 390, 400, 413, 574, 590, 614, 625, 732, 747], "ζ = 1": [93, 132, 137, 152, 162, 167, 198, 217, 219, 223, 229, 233, 237, 256, 259, 261, 297, 356, 357, 370, 391, 396, 406, 417, 576, 585, 608, 610, 730, 745]}, "(0, 0, ζ)": {"ζ = 0": [0, 0, 0, 170, 181, 182, 206, 209, 216, 225, 236, 239, 239, 246, 253, 253, 316, 346, 368, 376, 379, 394, 403, 407, 576, 590, 618, 637, 734, 749], "ζ = 1/4*": [52, 59, 94, 142, 167, 183, 191, 211, 221, 230, 238, 238, 241, 247, 256, 264, 322, 340, 370, 375, 380, 396, 396, 406, 579, 589, 623, 635, 736, 747], "ζ = 1/2": [99, 99, 116, 116, 168, 168, 187, 187, 227, 227, 238, 238, 254, 254, 263, 263, 330, 330, 374, 374, 384, 384, 401, 401, 585, 585, 630, 630, 740, 740]}}, "density_of_states": {"bin_width_cm-1": 40, "percent_of_modes": [0, 1, 3, 5, 11, 18, 13, 6, 6, 11, 3, 3, 0, 0, 6, 7, 0, 1, 6]}, "mean_frequency_cm-1": 341, "mean_frequency_by_element_cm-1": {"V": 249, "C": 613, "P": 347}, "debye_temperature_of_the_mean_frequency_K": 655, "widest_gap_cm-1": 109, "branch_groups": [{"branches": 24, "range_cm-1": [0, 465], "kinetic_energy_percent": {"V": 73, "P": 25}}, {"branches": 4, "range_cm-1": [574, 637], "kinetic_energy_percent": {"C": 93}}, {"branches": 2, "range_cm-1": [712, 752], "kinetic_energy_percent": {"C": 90}}], "zero_point_energy_meV_per_atom": 63.5, "vibrational_free_energy_meV_per_atom": {"50 K": 63, "100 K": 62, "200 K": 55, "298 K": 39, "600 K": -45, "1000 K": -213}, "vibrational_entropy_J_per_K_mol_atoms": {"50 K": 0.5, "100 K": 3.5, "200 K": 11.6, "298 K": 18.7, "600 K": 33.9, "1000 K": 46.2}, "isochoric_heat_capacity_J_per_K_mol_atoms": {"50 K": 1.7, "100 K": 7.6, "200 K": 15.8, "298 K": 19.6, "600 K": 23.3, "1000 K": 24.3}, "isochoric_specific_heat_at_298_K_J_per_g_K": 0.501, "mean_on_site_force_constant_N_per_m": {"V": 214, "C": 277, "P": 237}, "rms_displacement_along_one_axis_at_298_K_Å": {"V": 0.062, "C": 0.062, "P": 0.062}, "rms_displacement_along_one_axis_at_0_K_Å": {"V": 0.039, "C": 0.051, "P": 0.043}, "rms_displacement_by_axis_at_298_K_Å": {"V": {"a": 0.059, "b": 0.067, "c": 0.058}, "C": {"a": 0.062, "b": 0.062, "c": 0.062}, "P": {"a": 0.054, "b": 0.068, "c": 0.061}}}, "ground_state": {"method": "r²SCAN", "program": "dft", "energy_above_hull_meV_per_atom": 11, "magnetic_order": "none"}, "notes_on_the_results": {"notes": ["The zone's boundary is listed only where a wave doubles the cell. The softest mode there has 81% of its kinetic energy on V and 16% on P. V moves furthest."]}, "run_times": {"this_property": ["r²SCAN single point, 100 runs: from 10 s (10 atoms, 1,024 k-points) to 6.5 min (40 atoms, 256 k-points) on 16 vCPUs, summing to 3.9 h.", "phonopy, phonon spectrum and thermal properties from given force constants (10 atoms): 3 s on 4 vCPUs (AMD EPYC).", "phonopy, phonon density of states from given force constants (10 atoms): 2 s on 4 vCPUs (AMD EPYC).", "phonopy, phonon dispersion from given force constants (10 atoms): 1 s on 4 vCPUs (AMD EPYC).", "Together these used 62 vCPU-hours."]}}